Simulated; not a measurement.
{"material": "amorphous SiO₂/largely crystalline HfO₂ with an oxide layer of 75% C and 25% Ag", "family": "dipole layers between amorphous silica and largely crystalline hafnia", "design": {"dopant": "C", "codopant": "Ag", "share": 25}, "added_cations_1e14_per_cm2": {"Ag": 1.81, "C": 5.44}, "method": "Learned potentials made this structure. NEP89 quenched the two films, and PET-MAD relaxed them, and then, with every mass set to 25 u, melted the middle of the stack at 5000 K, held it at 3200 K for 4.5 ps, cooled it to 1400 K in 9 ps and then to 100 K, and relaxed it. r²SCAN at 500 eV (PAW, Γ point, dipole correction) then relaxed it for up to 12 steps, towards 0.12 eV/Å. Atoms tagged 0 stayed where the potentials put them, and those tagged 2 moved as one body. The undoped stacks' and crystalline oxides' values were calculated beforehand in the DFT code, with the same PAW files. A threshold shift is the vacuum step of a blank, which is the same stack with a layer of HfO₂, less this stack's. In trials with C alone, no chain of bonds joined the silica to the hafnia in 12 of 16 cells. The shift of such a cell is that of two separate faces with the oxide between them, and not of a bonded gate stack. About half of the carbon was free CO₂.", "check_against_measurements": "This method missed its check: for six elements, differences between mean shifts were 0.32 V off, where 0.25 was allowed and predicting no change gives 0.44. That supports a large change's direction, and not its size. The other quantities are unchecked. No measured shift was compared for Ag. No measured shift was compared for C.", "limits": "There is no silicon channel, gate metal or fixed charge, and the layer was put at the interface by hand. The potentials have no explicit long-range electrostatics. PET-MAD's energies favour large dipoles more than r²SCAN's do, so it probably exaggerates differences between layers. The slab's free faces can set its gap. The melt's height is fixed by an assumed volume for each oxide, which the added thickness mostly repeats.", "note": "This is one small glass. Its step scatters from glass to glass by 0.6 to 1.2 V, depending on the layer, so only the mean of many is a prediction. A state's shares are as the DFT code divides it among the atoms, and another division would give other shares.", "zero_of_the_shifts": "The blank only adds HfO₂ to HfO₂, which should shift nothing, yet its vacuum step lies 0.26 ± 0.05 V from that of the stack with no layer, for an unknown cause. So the zero of these shifts is unsure by about that much, and those from the blank were mostly more negative than the measured ones.", "threshold_shift_of_all_cells_V": {"mean": -0.97, "standard_error": 0.121, "cells": 117, "mean_from_the_stack_with_no_layer": -0.696}, "r2SCAN": {"vacuum_step_hafnia_less_silica_eV": -1.059, "slab_gap_eV": 2.739, "highest_filled_state_shares": {"O": 0.44, "Si": 0.0, "Hf": 0.02, "C": 0.01, "Ag": 0.53}, "lowest_empty_state_shares": {"O": 0.44, "Si": 0.03, "Hf": 0.03, "C": 0.04, "Ag": 0.45}, "threshold_shift_V": -0.529, "largest_force_left_eV_per_angstrom": 0.437, "dopants": {"Ag": {"effective_coordination_number": 2.91, "oxygen_bond_angstrom": 2.341, "share_of_its_oxygens_on_Si": 0.2, "share_of_its_oxygens_on_Hf": 0.4}, "C": {"effective_coordination_number": 2.31, "oxygen_bond_angstrom": 1.202, "share_of_its_oxygens_on_Si": 0.0, "share_of_its_oxygens_on_Hf": 0.36}}, "Si_O_Si_bridges": 48, "oxygens_on_one_Si": 0, "O_O_bonds": 0}, "structure_from_the_learned_potentials": {"cell_angstrom": [10.5, 10.5, 30.0], "elements": "O Si O O Si O O O O O O O Si Si O O Si Si O O Si O O O O O O Si Si O Si Si O Si Si Si O Si O O O Si Si O O O O O Si Si O O Si Si O O O O O O Si O O O O Si O O O O Si O O O O Hf O O Hf O O O O O O O Hf O O O O O O Hf O O O O Hf O O O Hf Hf O O Hf Hf O O O O O O O O Hf O Hf O Hf Hf O Hf O Hf O Hf O Hf Hf O Hf O O Hf O Hf Hf O O Hf O Hf C C O O C C O O O O O C Ag O O C O Ag O O O", "tags": "111010100010011100000100100111111011000101011111000100100001010010110010122222112211112221212122112212111122211111121222122221212111212122211211111111111111111111111", "positions_angstrom": [[2.498, 5.404, 10.299], [2.278, 5.243, 11.918], [10.237, 1.918, 11.074], [10.174, 3.996, 5.264], [6.006, 1.624, 11.808], [6.128, 1.006, 5.742], [5.264, 0.302, 12.477], [4.032, 7.667, 8.365], [0.287, 7.834, 7.58], [8.171, 8.088, 7.929], [3.202, 8.972, 12.605], [9.475, 1.37, 5.655], [5.433, 10.312, 6.636], [3.201, 4.135, 9.551], [9.81, 8.418, 9.9], [8.893, 10.152, 11.562], [9.619, 8.668, 8.33], [2.504, 10.096, 6.898], [2.319, 4.42, 5.642], [2.261, 8.677, 6.096], [0.765, 8.012, 6.035], [6.85, 7.037, 9.961], [1.303, 0.606, 6.525], [10.314, 9.224, 5.424], [8.362, 7.571, 11.997], [5.412, 8.695, 6.318], [7.575, 3.194, 5.566], [1.921, 8.146, 11.969], [4.673, 9.338, 11.948], [4.671, 4.107, 10.284], [6.833, 7.073, 11.574], [8.78, 1.163, 11.027], [10.236, 4.167, 9.849], [4.936, 7.294, 7.061], [5.088, 4.443, 11.835], [0.697, 3.2, 10.721], [6.409, 2.52, 7.868], [6.594, 1.3, 8.929], [6.242, 6.45, 7.508], [2.111, 2.914, 9.888], [8.523, 5.543, 8.488], [9.485, 8.666, 11.466], [10.264, 0.127, 6.309], [8.114, 1.197, 9.528], [1.193, 4.021, 12.056], [3.726, 4.905, 12.596], [6.278, 5.565, 12.001], [5.771, 8.159, 12.154], [9.132, 2.937, 5.972], [0.816, 5.0, 5.896], [6.099, 10.469, 8.119], [2.215, 8.089, 10.372], [6.217, 2.586, 6.243], [9.75, 4.507, 8.362], [1.823, 6.636, 12.556], [9.269, 3.171, 7.576], [0.504, 5.069, 7.494], [4.152, 6.164, 6.184], [0.719, 6.55, 5.332], [4.422, 9.437, 10.341], [3.755, 4.588, 6.415], [0.854, 10.283, 15.595], [2.544, 9.824, 8.49], [3.454, 4.271, 7.979], [0.415, 8.692, 12.243], [7.463, 6.754, 8.501], [5.661, 1.532, 10.229], [7.618, 1.76, 12.008], [3.888, 0.28, 6.495], [4.923, 3.544, 5.916], [3.321, 8.725, 9.381], [9.679, 10.195, 7.772], [0.95, 2.194, 20.067], [2.785, 2.456, 22.716], [0.059, 2.448, 22.911], [4.189, 7.697, 23.206], [2.817, 0.699, 24.667], [8.069, 0.7, 24.668], [10.499, 3.977, 19.428], [4.101, 7.736, 21.047], [0.053, 5.944, 22.915], [8.063, 4.199, 24.682], [9.688, 5.896, 19.185], [7.701, 6.607, 15.083], [3.68, 0.617, 20.987], [0.955, 8.146, 17.711], [9.436, 4.195, 23.206], [2.813, 4.196, 24.677], [0.378, 0.693, 24.726], [1.846, 4.481, 19.843], [2.776, 5.942, 22.719], [3.731, 9.133, 15.91], [8.026, 5.942, 22.721], [8.044, 5.851, 20.525], [8.036, 2.458, 22.721], [0.06, 9.443, 22.907], [6.942, 4.212, 20.408], [10.145, 4.283, 14.547], [1.527, 2.447, 24.299], [8.066, 7.695, 24.672], [3.956, 6.217, 18.828], [5.624, 7.702, 24.736], [5.219, 7.694, 18.794], [10.419, 0.704, 19.047], [0.95, 3.622, 17.225], [8.397, 3.709, 15.958], [4.189, 4.199, 23.206], [6.778, 2.45, 24.303], [5.306, 9.447, 22.914], [6.882, 6.81, 19.333], [9.133, 0.723, 21.048], [9.44, 4.146, 21.099], [8.981, 7.782, 21.039], [4.007, 4.197, 21.156], [3.653, 9.364, 18.749], [0.374, 7.696, 24.731], [2.11, 9.557, 17.06], [5.629, 0.699, 24.729], [9.441, 7.693, 23.203], [5.622, 4.199, 24.735], [7.852, 9.636, 20.566], [4.195, 0.7, 23.202], [2.814, 7.695, 24.674], [6.773, 5.948, 24.306], [5.31, 2.451, 22.913], [7.898, 2.532, 20.602], [5.302, 5.95, 22.92], [2.731, 9.274, 20.62], [2.783, 9.446, 22.718], [3.074, 5.926, 20.521], [10.462, 7.892, 19.399], [1.584, 7.363, 20.462], [1.526, 9.443, 24.298], [0.859, 9.717, 20.149], [8.035, 9.446, 22.719], [2.903, 2.608, 20.491], [0.372, 4.194, 24.732], [9.446, 0.695, 23.201], [6.776, 9.447, 24.3], [6.673, 1.079, 20.168], [9.149, 2.499, 18.969], [1.522, 5.943, 24.303], [6.063, 9.295, 19.754], [5.07, 0.592, 18.968], [1.687, 3.062, 16.514], [8.146, 7.571, 15.547], [5.728, 0.719, 17.193], [5.39, 3.882, 15.449], [10.214, 0.376, 15.801], [4.992, 8.76, 15.851], [4.011, 2.272, 18.959], [9.085, 9.477, 19.027], [1.681, 0.641, 18.066], [5.722, 9.121, 14.928], [9.447, 0.712, 14.877], [4.479, 4.567, 15.67], [7.593, 0.831, 16.198], [9.835, 0.63, 17.034], [2.393, 2.525, 15.787], [9.257, 4.0, 15.236], [5.454, 2.989, 12.485], [5.128, 1.021, 14.986], [5.43, 7.996, 16.821], [8.634, 8.506, 16.029], [3.553, 5.228, 15.885]]}, "structure_after_r2SCAN": {"cell_angstrom": [10.5, 10.5, 30.0], "elements": "O Si O O Si O O O O O O O Si Si O O Si Si O O Si O O O O O O Si Si O Si Si O Si Si Si O Si O O O Si Si O O O O O Si Si O O Si Si O O O O O O Si O O O O Si O O O O Si O O O O Hf O O Hf O O O O O O O Hf O O O O O O Hf O O O O Hf O O O Hf Hf O O Hf Hf O O O O O O O O Hf O Hf O Hf Hf O Hf O Hf O Hf O Hf Hf O Hf O O Hf O Hf Hf O O Hf O Hf C C O O C C O O O O O C Ag O O C O Ag O O O", "tags": "111010100010011100000100100111111011000101011111000100100001010010110010122222112211112221212122112212111122211111121222122221212111212122211211111111111111111111111", "positions_angstrom": [[2.492, 5.391, 10.295], [2.268, 5.229, 11.911], [10.227, 1.904, 11.074], [10.174, 3.996, 5.264], [5.994, 1.602, 11.805], [6.128, 1.006, 5.742], [5.234, 0.29, 12.466], [4.032, 7.667, 8.365], [0.287, 7.834, 7.58], [8.171, 8.088, 7.929], [3.16, 8.968, 12.581], [9.475, 1.37, 5.655], [5.433, 10.312, 6.636], [3.187, 4.118, 9.547], [9.801, 8.39, 9.896], [8.866, 10.131, 11.51], [9.619, 8.668, 8.33], [2.504, 10.096, 6.898], [2.319, 4.42, 5.642], [2.261, 8.677, 6.096], [0.765, 8.012, 6.035], [6.84, 7.03, 9.952], [1.303, 0.606, 6.525], [10.314, 9.224, 5.424], [8.342, 7.544, 11.988], [5.412, 8.695, 6.318], [7.575, 3.194, 5.566], [1.894, 8.13, 11.946], [4.651, 9.308, 11.966], [4.652, 4.077, 10.282], [6.819, 7.044, 11.563], [8.77, 1.151, 11.016], [10.229, 4.162, 9.85], [4.936, 7.294, 7.061], [5.074, 4.417, 11.829], [0.683, 3.188, 10.722], [6.409, 2.52, 7.868], [6.594, 1.3, 8.929], [6.242, 6.45, 7.508], [2.093, 2.904, 9.884], [8.523, 5.543, 8.488], [9.458, 8.645, 11.459], [10.264, 0.127, 6.309], [8.113, 1.21, 9.516], [1.18, 4.011, 12.058], [3.712, 4.884, 12.588], [6.271, 5.531, 11.968], [5.747, 8.121, 12.117], [9.132, 2.937, 5.972], [0.816, 5.0, 5.896], [6.099, 10.469, 8.119], [2.201, 8.063, 10.352], [6.217, 2.586, 6.243], [9.75, 4.507, 8.362], [1.812, 6.622, 12.543], [9.269, 3.171, 7.576], [0.504, 5.069, 7.494], [4.152, 6.164, 6.184], [0.719, 6.55, 5.332], [4.407, 9.421, 10.354], [3.755, 4.588, 6.415], [0.391, 10.067, 15.307], [2.544, 9.824, 8.49], [3.454, 4.271, 7.979], [0.392, 8.674, 12.224], [7.463, 6.754, 8.501], [5.658, 1.523, 10.225], [7.605, 1.742, 12.001], [3.888, 0.28, 6.495], [4.923, 3.544, 5.916], [3.316, 8.718, 9.383], [9.679, 10.195, 7.772], [0.489, 2.137, 19.722], [2.32, 2.402, 22.414], [-0.406, 2.394, 22.609], [3.724, 7.643, 22.904], [2.352, 0.645, 24.365], [7.604, 0.646, 24.365], [10.043, 3.92, 19.098], [3.64, 7.673, 20.732], [-0.412, 5.89, 22.613], [7.598, 4.144, 24.38], [9.222, 5.842, 18.884], [7.129, 6.249, 14.828], [3.219, 0.558, 20.68], [0.506, 8.056, 17.426], [8.971, 4.14, 22.904], [2.348, 4.142, 24.374], [-0.086, 0.639, 24.424], [1.392, 4.421, 19.489], [2.312, 5.888, 22.417], [3.271, 8.964, 15.604], [7.562, 5.888, 22.419], [7.598, 5.791, 20.23], [7.571, 2.404, 22.418], [-0.405, 9.388, 22.605], [6.506, 4.156, 20.127], [9.345, 3.464, 13.986], [1.062, 2.393, 23.996], [7.601, 7.641, 24.37], [3.507, 6.138, 18.534], [5.16, 7.648, 24.434], [4.744, 7.638, 18.563], [9.964, 0.644, 18.688], [0.316, 3.52, 16.869], [7.374, 2.958, 15.122], [3.724, 4.144, 22.904], [6.313, 2.396, 24.001], [4.841, 9.393, 22.612], [6.423, 6.776, 19.083], [8.675, 0.67, 20.747], [9.007, 4.083, 20.79], [8.536, 7.734, 20.745], [3.528, 4.143, 20.855], [3.174, 9.283, 18.474], [-0.09, 7.642, 24.429], [1.68, 9.433, 16.767], [5.164, 0.644, 24.426], [8.976, 7.639, 22.901], [5.157, 4.144, 24.433], [7.404, 9.586, 20.262], [3.73, 0.646, 22.9], [2.349, 7.641, 24.371], [6.308, 5.894, 24.004], [4.845, 2.397, 22.611], [7.463, 2.474, 20.29], [4.838, 5.896, 22.618], [2.238, 9.206, 20.329], [2.319, 9.392, 22.416], [2.598, 5.856, 20.211], [9.994, 7.831, 19.095], [1.117, 7.314, 20.17], [1.061, 9.389, 23.996], [0.384, 9.666, 19.838], [7.571, 9.392, 22.417], [2.431, 2.556, 20.177], [-0.093, 4.14, 24.43], [8.981, 0.641, 22.899], [6.311, 9.393, 23.998], [6.239, 1.035, 19.82], [8.697, 2.441, 18.642], [1.057, 5.888, 24.0], [5.59, 9.25, 19.514], [4.578, 0.528, 18.722], [1.052, 2.965, 16.146], [7.582, 7.086, 15.497], [5.143, 0.512, 16.915], [4.624, 3.993, 15.563], [9.688, 0.028, 15.494], [4.531, 8.607, 15.574], [3.54, 2.219, 18.658], [8.621, 9.422, 18.71], [1.222, 0.543, 17.732], [5.277, 8.938, 14.649], [8.822, -0.011, 14.596], [3.691, 4.683, 15.594], [7.014, 0.214, 15.916], [9.366, 0.557, 16.655], [1.759, 2.462, 15.394], [8.354, 3.204, 14.542], [5.436, 2.964, 12.485], [4.629, 1.0, 14.804], [4.965, 7.883, 16.575], [8.069, 7.898, 16.173], [2.738, 5.348, 15.613]]}, "run_times": ["melt and quench of 2 cells with the learned potential PET-MAD, 64 runs (165 atoms): 2,186 to 5,695 s each on 4 vCPUs (AMD EPYC, Intel Xeon).", "r²SCAN relaxation, 126 runs (165 atoms): 220 to 1,682 s each on 16 vCPUs (AMD EPYC, Intel Xeon).", "HSE06 single point, 4 runs (165 atoms): 579 to 944 s each on 16 vCPUs (AMD EPYC, Intel Xeon)."]}